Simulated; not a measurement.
{"formula": "K2Cd(SeO3)2", "space_group": "R-3m", "property": "point defect", "of": {"defect": "N on O's site"}, "method": {"name": "r²SCAN supercell at one k-point, searched from several starting structures in PBEsol, corrected for its size, and set against HSE06's band edges", "program": "VASP 6.6.1, with our DFT code for the band edges and the permittivity, and pydefect 0.10.1 for the correction", "known_error": "Twenty-four acceptors' levels were 0.26 eV from measured ones on average, and mostly too deep; formation energies were 0.5 eV off for Schottky and Frenkel pairs, nearly all in halides, and a like calculation of neutral oxygen vacancies was 0.8 eV off."}, "notes": ["Charges from +1 to −1 were calculated, in a supercell of 66 atoms whose images lie 10.7 Å apart. There, at one mean-value k-point, away from Γ, VASP relaxed ten defect structures with PBEsol, and then, with r²SCAN, the best at each charge that the defect held. A relaxation stops, often at its first step in the second functional, once it is predicted to gain under 4 meV more in the first or 8 meV in the second, and that gain is counted. One that runs out of steps may have up to 50 meV left. The size correction (after Kumagai and Oba) uses a static permittivity of 5.0 to 10.4 by axis.", "N₂ and O₂ are taken as no richer than at 1000 K and 1 bar, and all else is at 0 K.", "The remaining notes are on the crystal's structure and ground state.", "The gap in r²SCAN is typically 20 to 30% too narrow, by our tests."], "caution": "Some of these results are doubtful; see the notes after them.", "structure": {"cell": {"a": 5.699, "c": 18.914}, "sites": [["K", "6c", 0, 0, 0.196], ["Cd", "3a", 0, 0, 0], ["Se", "6c", 0, 0, 0.3762], ["O", "18h", 0.1561, 0.8439, 0.5861]], "relaxed_in": "r²SCAN", "starting_structure": "a measured one from the Crystallography Open Database"}, "values": {"host_band_gap_eV": 5.47, "stable_charges": [1, 0, -1], "transition_levels": [{"charges": "+1/0", "above_valence_band_eV": 1.07, "below_conduction_band_eV": 4.4}, {"charges": "0/-1", "above_valence_band_eV": 2.26, "below_conduction_band_eV": 3.21}], "formation_energy_with_fermi_level_at_valence_band_top_eV": {"+1": 3.04, "0": 4.11, "-1": 6.38}, "formation_energy_with_fermi_level_in_mid_gap_eV": 3.64, "growth_for_these_energies": {"favours_the_defect": "most", "chemical_potentials_from_elements_at_0_K_eV": {"N": -1.03, "O": -1.46}, "in_equilibrium_with": ["N₂ gas at 1000 K and 1 bar", "solid K₂SeO₃ (structure by analogy)", "solid CdSe from the Materials Project"]}, "unpaired_electrons": {"+1": 0, "0": 1, "-1": 0}, "capture_of_a_carrier": {"charge_before": 0, "captures": "electron", "zero_phonon_line_eV": 3.21, "relaxation_energy_eV": 0.97, "mean_phonon_energy_meV": 56, "huang_rhys_factor": 17.4, "classical_barrier_to_nonradiative_capture_eV": 1.29, "emission_peak_if_radiative_eV": 2.24, "emission_width_at_300_K_eV": 0.61}}, "ground_state": {"method": "r²SCAN", "program": "our DFT code", "energy_above_hull_meV_per_atom": 0, "magnetic_order": "none"}, "notes_on_the_results": {"notes": ["Aligned by the mean electrostatic potential, HSE06's valence-band top lies 0.63 eV below r²SCAN's, and its conduction-band bottom 0.37 eV above r²SCAN's, whose gap is 4.46 eV with the supercell's settings. Unless it is said below, a deep level stays put while those edges move, so its depth changes by that edge's shift.", "At a charge of −1, it has 1 Se at 1.69 Å and 1 Cd at 2.19 Å, where O had 1 Se at 1.70 Å and 1 Cd at 2.32 Å. At a charge of 0, with one unpaired electron and 56% of the atoms' spin on one N, it has 1 Se at 1.69 Å and 1 Cd at 2.27 Å, where O had 1 Se at 1.70 Å and 1 Cd at 2.32 Å. At a charge of +1, it has 1 Se at 1.63 Å, where O had 1 Se at 1.70 Å, and one Se atom has moved 1.0 Å off its site.", "At a charge of 0 the defect can capture an electron from the conduction-band bottom, which frees 3.21 eV. The atoms then move, by 3.3 amu^½ Å in mass-weighted distance, and give 0.97 eV to phonons, so the emission peaks at 2.24 eV. Of that relaxation, 0.42 eV is the correction for the cell's size, mostly for the ions' polarisation beyond it. The motion and its forces are only those within the cell. By the forces that set off that motion, the phonons' mean energy is 56 meV, and so the Huang–Rhys factor is 17. That makes the band 0.55 eV wide at half its height in the cold, and 0.61 eV at 300 K. The two states' parabolas cross 1.3 eV up, which is the classical barrier to capture without light. Any error in HSE06's gap passes into these energies. Stiff modes rule the phonons' mean energy, so the Huang–Rhys factor is a lower bound. The electron is taken from its band's edge, though by this method it first traps itself in this crystal, by 1.00 eV, which would lower the zero-phonon line by as much. In our tests in GaN, this method's emission peaks were 0.15 to 0.9 eV too low.", "Only the nearest neighbours are listed, so longer bonds may be left out. HSE06 often makes so wide a gap too narrow, by a few tenths of an eV or, in the widest, by over 2 eV, so levels may lie further from one edge or both than is given, and one just inside the true gap may be missed. The edges' error also passes into the formation energies of charged states, and of those with a shallow or localised carrier."]}, "run_times": {"this_property": ["Our DFT code, r²SCAN single point (11 atoms, 4×4×4 k-mesh): 6 s on 4 vCPUs (Intel Xeon).", "Our DFT code, HSE06 single point with band energies (11 atoms, 36 k-points, bands at 3 k-points): 32 s on 16 vCPUs (Intel Xeon).", "Our DFT code, r²SCAN single point with band energies (11 atoms, 100 k-points, bands at 4 k-points): 9 s on 4 vCPUs (Intel Xeon).", "Our DFT code, r²SCAN DFPT Γ-point phonons, permittivity and Born charges with their ground state (11 atoms, 4×4×4 k-mesh, further k-points of its own for the field's response): 27 s on 16 vCPUs (Intel Xeon).", "pydefect, finite-size charge corrections, 11 runs: 2 to 3 s each on 4 vCPUs (Intel Xeon), summing to 25 s.", "Its runs, timed or not, include those on the perfect crystal, and any on an element, but not those behind its hull of competing phases."]}}